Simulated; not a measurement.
{"fragment": "MoBr3", "formula": "MoBr3", "face": "Mo₃Si(110)", "about": "Part of a network of reactions for the thermal atomic layer deposition of Mo3Si on itself. The slab was cut from the crystal at rev-vdW-DF2's lattice (a = 4.891 Å), and is 6.7 Å thick, with its lowest 44% of atoms held and Si outermost. In rev-vdW-DF2 it had the lowest surface energy of 15 endings of 5 low-index faces that aren't polar, each in its smallest cell, at chemical potentials midway between those of the film's equilibria with its two neighbouring solids. In rev-vdW-DF2's tests of this slab with Cl, CO and an adatom, a finer k-mesh than the energies' moved an energy of adsorption by up to 0.008 eV (0.5%), a wider cell (where the site was the same) by 0.005 eV (0.3%), and more held layers by 0.05 eV (3.1%), where the percentages are of those energies' mean size.", "method": "Plane-wave PAW DFT. rev-vdW-DF2 made the structures and vibrations, from starts that learned potentials proposed, and r²SCAN+rVV10, optB88-vdW and RPBE are single points on those structures. optB88-vdW is close kin to rev-vdW-DF2, so their agreement shows little, and RPBE has no dispersion, so it binds large fragments too weakly. A star marks what is adsorbed. Each fragment is alone in its cell on a clean face, where a film that grows is crowded and rough. Energies are electronic, with no zero-point energy unless they say so. The slab is Mo48Si24, with its lowest 32 atoms held, in a cell of 1.35 nm² by 22.5 Å, with a dipole correction. Its k-mesh is 2×2 shifted for structures and 3×3 shifted for energies, which are extrapolated from a Gaussian smearing of 0.2 eV. Each energy had a search for lower electronic states. rev-vdW-DF2's also tested for a magnet, and the other methods have spin only where it found one. Free molecules and solids were relaxed in rev-vdW-DF2 too, in cells and meshes of their own, and each method has one cutoff for them and the slab. Atoms count as bonded within 1.22 times the sum of their covalent radii plus 0.1 Å, and hollows of different stacking aren't told apart. Wavenumbers are with the slab held still, so by the reduced mass the stretch of a bond to one of its atoms is too low, by up to about half where that atom is much the lighter.", "search": "The learned potential PET-MAD relaxed 112 starts, which were made by docking it at random sites. It then tried 64 changes to the lowest. Another learned potential relaxed 144 more starts. DFT relaxed 5 of the proposed structures.", "known_errors": ["Against 9 binding energies of H, O and small molecules on Ru, Rh and Ir, derived from measurements, the mean absolute error was 0.33 eV (29% of the mean size) in rev-vdW-DF2, 0.49 (43%) in r²SCAN+rVV10, 0.33 (29%) in optB88-vdW and 0.29 (25%) in RPBE. In rev-vdW-DF2, all of them were too strong. RPBE's error is mostly that of NH₃ and two alkanes, which it binds too weakly or not at all. In rev-vdW-DF2, 7 differences between them of over 0.2 eV (0.61 on average) were 25% off, and 100% had the right sign. So rev-vdW-DF2 missed our pass mark (0.2 eV and 25%, with differences under 50% off and 85% right in sign). Trends between faces are barely tested. No measured case had a halogen, a precursor or a large ligand, or was on Mo or a compound.", "In all 26 whole reactions that were checked against tabulated enthalpies (of metal halides, carbonyls and RuO₄), all four methods put the way from the gaseous precursor to the film too far uphill, by a mean 1.6 to 1.9 eV a molecule (47% to 57% of the mean size). Their spread doesn't show this error, and how it's shared among the steps is unknown.", "A random 75 early fragments were searched again, about three times as hard and from another seed. In rev-vdW-DF2 that found a state over 0.1 eV lower (3% of a mean formation energy) in 6 of them, by at most 0.8 eV. The larger ones among them had had about 50 to 65 starts on PET-MAD, where later ones have 112."], "first_starts_that_became_something_else_on_PET-MAD": {"MoBr2* + Br*": 34}, "adsorption_energy_eV": {"reaction": "MoBr3(g) → MoBr3*", "unpaired_electrons_in_the_gas": 3, "rev-vdW-DF2": -4.62, "r²SCAN+rVV10": -4.3, "optB88-vdW": -4.48, "RPBE": -2.78, "range": "1.84 eV, 45% of their mean size (0.32 eV without RPBE)", "signs": "agree"}, "formation_energy_eV": {"reaction": "Mo(solid) + 3 HBr(g) → MoBr3* + 1.5 H2(g)", "rev-vdW-DF2": -3.75, "r²SCAN+rVV10": -3.86, "optB88-vdW": -3.91, "RPBE": -2.43, "range": "1.48 eV, 42% of their mean size (0.16 eV without RPBE)", "signs": "agree"}, "desorption": {"about": "Whole, by detailed balance with an ideal gas, assuming that every collision sticks with no barrier, on 15 sites a nm². It may react sooner. The adsorbate's atoms vibrate harmonically on a rigid slab, with imaginary modes and those under 50 cm⁻¹ raised to that, which understates the entropy of what is loosely bound.", "°C": [200, 300, 400], "rev-vdW-DF2_zero_point_change_on_adsorbing_eV": 0.02, "free_energy_of_adsorption_at_10_Pa_eV": {"rev-vdW-DF2": [-3.16, -2.86, -2.58], "r²SCAN+rVV10": [-2.83, -2.53, -2.25], "optB88-vdW": [-3.01, -2.72, -2.43], "RPBE": [-1.31, -1.02, -0.73]}, "log10_rate_constant_per_s": {"rev-vdW-DF2": [-30.0, -21.6, -15.7], "r²SCAN+rVV10": [-26.5, -18.7, -13.2], "optB88-vdW": [-28.4, -20.3, -14.6], "RPBE": [-10.3, -5.3, -1.9], "range": [19.7, 16.3, 13.8], "range_without_RPBE": [3.5, 2.9, 2.5]}}, "in_rev-vdW-DF2": {"bonded": "Mo to 4 Mo and 2 Si; Br to 1 Mo (×2); Br to 1 Mo and 1 Si", "bonds_to_the_slab_Å": {"Mo1–Si(s)": [2.43, 2.57], "Mo1–Mo(s)": [2.64, 2.71, 3.1, 3.43], "Br2–Mo(s)": [2.72], "Br3–Si(s)": [2.65], "Br3–Mo(s)": [3.16], "Br4–Mo(s)": [2.77]}, "own_bonds_Å": {"Mo1–Br2": 2.58, "Mo1–Br3": 2.82, "Mo1–Br4": 2.62}, "bader_charge_e": -0.78, "bader_charges_e": {"Mo1": 0.62, "Br2": -0.47, "Br3": -0.47, "Br4": -0.47}, "work_function_eV": {"clean": 4.7, "with_it": 5.1}, "d_band_centre_of_the_bonded_atoms_when_clean_eV": -0.33, "largest_move_of_a_slab_atom_Å": 0.2, "wavenumbers_cm-1": "36 46 63 68 80 102 107 120 144 182 193 241", "poses_and_their_eV_above_it_on_the_structures_mesh": [["Mo to 4 Mo and 2 Si; Br to 1 Mo (×2); Br to 1 Mo and 1 Si", 0.0], ["Mo to 4 Mo and 2 Si; Br to 1 Mo (×2); Br to 1 Si", 0.0], ["Mo to 3 Mo and 1 Si; Br to 1 Mo (×2)", 0.59], ["Mo to 2 Mo and 2 Si; Br to 1 Mo and 1 Si; Br to 1 Mo", 0.72]], "structure_Å": "Mo1 0.00 0.00 0.96; Br2 0.62 2.12 2.30; Br3 -2.54 0.02 2.18; Br4 0.56 -2.28 2.12; Mo(s) 0.39 -0.48 -1.61; Mo(s) -1.61 0.94 -1.51; Mo(s) 0.76 2.21 -0.41; Mo(s) -0.02 -3.12 -0.45; Si(s) 2.41 0.20 0.10; Si(s) -1.81 -1.30 0.00; Mo(s) -4.10 -0.36 -0.55"}, "run_times": ["a search for a fragment's poses with the learned potential PET-MAD (76 atoms): 483 s on 16 vCPUs (AMD EPYC).", "relaxations with a learned potential, and not DFT (76 atoms): 23 s on one shared H100.", "rev-vdW-DF2 relaxation of a slab, 6 runs (72 to 76 atoms): 31 to 327 s each on 16 vCPUs (AMD EPYC, Intel Xeon).", "rev-vdW-DF2 single point on a slab, with a search for lower electronic states, 3 runs (72 to 76 atoms): 19 to 399 s each on 16 vCPUs (AMD EPYC).", "r²SCAN+rVV10 single point on a slab, with a search for lower electronic states, 2 runs (72 to 76 atoms): 95 to 196 s each on 16 vCPUs (AMD EPYC).", "optB88-vdW single point on a slab, with a search for lower electronic states, 2 runs (72 to 76 atoms): 30 to 63 s each on 16 vCPUs (AMD EPYC).", "RPBE single point on a slab, with a search for lower electronic states, 2 runs (72 to 76 atoms): 39 to 47 s each on 16 vCPUs (AMD EPYC).", "rev-vdW-DF2 force constants of an adsorbate by finite differences in the DFT code (76 atoms): 381 s on 16 vCPUs (AMD EPYC)."]}